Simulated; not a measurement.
{"formula": "Pd4Se", "space_group": "P-42_1c", "property": "optical response and colour of a metal", "method": {"name": "r²SCAN", "program": "dft", "known_error": "In our tests on 21 metals, its reflectance near 633 nm missed the measured one by 4 percentage points in the median, but by 19 to 28 in copper, TiN and AuAl₂, and in an earlier test by 38 in VN."}, "notes": ["The spectrum is that of independent particles, without local fields or spin–orbit coupling. The free electrons' damping isn't calculated, but taken as 0.1 eV. The transitions between bands are smeared by 0.1 eV, and their lifetimes, which would smooth peaks and dips, are left out.", "A reflectance is a flat surface's at normal incidence, and the colour is that of its mirror reflection in daylight. They and ε are means over polarisations. The film is free-standing and has that mean ε, and the sunlight is AM1.5G. The sphere is far smaller than the wavelength, and a value for a range is a mean over photon energy.", "The lowest plasmon is taken as the first energy at which ε₁ rises through zero with an ε₂ under 2, or under 5 if that zero is sharp."], "structure": {"cell": {"a": 5.273, "c": 5.689}, "sites": [["Pd", "8e", 0.1296, 0.2681, 0.3441], ["Se", "2a", 0, 0, 0]], "relaxed_in": "r²SCAN", "starting_structure": "a calculated one from the Materials Project"}, "values": {"unscreened_plasma_energy_of_free_electrons_eV": 2.62, "least_unscreened_plasma_energy_over_polarisations_eV": 2.31, "polarisation_of_plasmon_and_onset": "across c", "lowest_plasmon_eV": null, "interband_onset_eV": null, "reflectance_percent": {"450 nm": 47, "550 nm": 48, "633 nm": 53, "650 nm": 54}, "permittivity_at_633_nm": {"ε1": -1.6, "ε2": 17}, "interband_ε2": {"0.5 eV": 78, "0.75 eV": 51, "1 eV": 42, "1.25 eV": 30, "1.5 eV": 23, "2 eV": 17, "3 eV": 12, "5 eV": 6.9}, "plasmonic_quality_−ε1/ε2_at_633_nm": 0.09, "colour_CIELAB": {"L*": 75, "a*": 4, "b*": 3, "C*": 4}, "sunlight_absorbed_by_an_opaque_piece_percent": 44, "daylight_through_a_10_nm_film_percent": 30, "width_of_hyperbolic_range_eV": 0.0, "absorption_of_a_small_sphere_in_water_um2_per_um3": {"400 to 700 nm": 17, "700 to 1350 nm": 5.5}, "mean_interband_ε2_from_800_to_2500_nm": 43}, "ground_state": {"method": "r²SCAN", "program": "dft", "energy_above_hull_meV_per_atom": 0, "magnetic_order": "none"}, "notes_on_the_results": {"notes": ["The free electrons' plasma energy is 2.62 eV (2.8 across c and 2.3 along c). The plasmon is given for light polarised across c, where the crystal conducts best. That polarisation's ε₁ first rises through zero at 0.27 eV, but with an ε₂ of 128 that is too damped to count as a plasmon. That polarisation has no plasmon up to 24 eV.", "For light polarised across c, the ε₂ of the transitions between bands is already over 1 at 0.3 eV, the lowest energy that is looked at, so no onset is given.", "The absorption of a small sphere of it in water has no strong, clear peak between 0.5 and 5 eV, but rises to 74 μm² per μm³ by 5 eV. The sphere's plasmon needs ε₁ near −3.5 and a small ε₂.", "From 0.48 eV to 1.18 eV, ε₁ is negative for one polarisation and positive for another, and that is the widest of several such stretches. But to count as hyperbolic it has to be larger in size than ε₂ in both, and no such range is 0.05 eV wide. Within that stretch it comes nearest at 0.72 eV, where ε is −16 + 60i across c and 18 + 46i along c."]}, "run_times": {"this_property": ["r²SCAN single point with independent-particle optics (10 atoms, 360 k-points, 88 empty bands): 15 min on 16 vCPUs (AMD EPYC)."]}}